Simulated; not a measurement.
{"formula": "Rb2Be3Se4", "space_group": "Ibam", "property": "refractive index and optical absorption", "method": {"name": "r²SCAN by independent particles, moved to HSE06's gap, without excitons, local fields, phonons or spin–orbit coupling", "program": "dft", "known_error": "In our tests on 54 crystals with direct gaps over 1.2 eV, it missed the refractive index measured below the gap by 3% on average, while Abbe numbers were about a quarter too high, and absorption near the edge was often only half the measured."}, "notes": ["The onsets share the error of HSE06's gap. In our tests on 150 semiconductors to which it gave 1 to 4 eV, HSE06 missed the measured gap by 0.3 eV on average, and was up to about 1 eV too narrow in ionic ones.", "Coordinates of k are in the reciprocal axes of the conventional cell.", "The remaining notes are on the crystal's structure and ground state.", "The gap in r²SCAN is typically 20 to 30% too narrow, by our tests."], "caution": "Some of these results are doubtful; see the notes after them.", "values": {"refractive_index_at_long_wavelengths": 2.14, "electronic_permittivity": 4.56, "refractive_index_at_589_nm": 2.21, "refractive_index_at_589_nm_by_polarisation": {"along a": 2.23, "along b": 2.23, "along c": 2.17}, "birefringence_at_long_wavelengths": 0.054, "birefringence_at_589_nm": 0.061, "abbe_number": 23, "onset_of_direct_absorption_at_1_per_μm_eV": 4.58, "onset_above_band_gap_eV": 0.72, "onset_of_direct_absorption_at_10_per_μm_eV": 4.98, "direct_absorption_at_589_nm_per_μm": 0, "efficiency_of_an_ideal_solar_cell_0.5_μm_thick_by_direct_absorption_percent": 0.0}, "structure": {"cell": {"a": 5.517, "b": 10.903, "c": 13.787}, "sites": [["Rb", "8j", 0.2331, 0.3779, 0], ["Be", "4a", 0, 0, 0.25], ["Be", "8g", 0, 0.2639, 0.25], ["Se", "16k", 0.2268, 0.1314, 0.1601]], "relaxed_in": "r²SCAN", "starting_structure": "a calculated one from the Open Quantum Materials Database"}, "ground_state": {"method": "r²SCAN", "program": "dft", "energy_above_hull_meV_per_atom": 0, "magnetic_order": "none"}, "notes_on_the_results": {"notes": ["Every transition is moved up by 0.40 eV, which makes the least direct gap 3.90 eV, as in HSE06. The band gap in HSE06 is 3.87 eV, and without phonons nothing is absorbed between the two.", "The transition across r²SCAN's least direct gap, at the zone-boundary point k = (0, 0, 1), is forbidden or nearly so: its Kane energy 2|p|²/m is under 0.01 eV. The first transition at that point whose mean Kane energy is 1 eV or more lies 1.51 eV higher.", "Direct absorption that is under 1 per μm, but can still matter in a thick piece, begins at the least direct gap of 3.90 eV.", "Some polarisation reaches 1 per μm at 4.55 eV, and at 4.66 eV all of them do, a spread of 0.10 eV. By axis, it is first reached at 4.55 eV along a, 4.60 eV along b and 4.66 eV along c.", "Up to 11 eV, the mean ε₂, smoothed by 0.1 eV, has a peak of 10 at 6.7 eV.", "Spin–orbit coupling, which is left out, narrows the least direct gap by 0.09 eV, and may move the onsets by as much."]}, "run_times": {"this_property": ["HSE06 single point with band energies (18 atoms, 24 k-points, bands at 2 k-points): 34 s on 16 vCPUs (Intel Xeon).", "r²SCAN single point with independent-particle optics (18 atoms, 45 k-points, 165 bands, k·p interpolation between the k-points): 73 s on 4 vCPUs (Intel Xeon).", "r²SCAN single point with independent-particle optics (18 atoms, 45 k-points, 1 k-point for the optics, 40 empty bands): 17 s on 4 vCPUs (Intel Xeon).", "Together these used 15 vCPU-minutes."]}}